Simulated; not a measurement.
{"formula": "Fe(SO4)2", "space_group": "R3", "property": "Bader charges", "method": {"name": "r²SCAN+U (U = 2.5 eV on Fe), with Bader's analysis of the density", "program": "our DFT code", "known_error": "In our tests on over 100 crystals, our DFT code's and VASP's mean charges of an element differed by 0.01 e in the median, and by about 0.3 e at most, in perchlorates, where our DFT code's match a calculation with all the electrons."}, "notes": ["Sites are numbered by element in the order of the structure's list, and are given only where an element's atoms differ by 0.05 e or more.", "A Bader charge is not an oxidation state: in a salt it's usually smaller, and in an alloy it also counts how the atoms share the space.", "Our own script averages the atoms' charges, and gives any maximum of the density on a bond between two like atoms of a non-metal or metalloid to those atoms.", "The remaining notes are on the crystal's structure and ground state.", "In our tests on oxides, the gap in r²SCAN with a U missed measured ones by 0.5 eV on average, and was about as often too wide as too narrow.", "r²SCAN+U can choose the wrong magnetic order, or give one to a crystal that really has none."], "values": {"mean_charges_e": {"Fe": 2.09, "S": 4.12, "O": -1.29}, "charges_of_unlike_sites_e": {"O1": -1.34, "O2": -1.38, "O3": -1.36, "O4": -1.31, "O5": -1.13, "O6": -1.34, "O7": -1.16, "O8": -1.31}, "mean_basin_volumes_Å3": {"Fe": 7.5, "S": 3.5, "O": 16.0}}, "structure": {"cell": {"a": 8.443, "c": 21.759}, "sites": [["Fe", "3a", 0, 0, 0], ["Fe", "3a", 0, 0, 0.2148], ["Fe", "3a", 0, 0, 0.4979], ["S", "9b", 0.0019, 0.7108, 0.6066], ["S", "9b", 0.0079, 0.2884, 0.1042], ["O", "9b", 0.0212, 0.2016, 0.1616], ["O", "9b", 0.0001, 0.8046, 0.5497], ["O", "9b", 0.0213, 0.201, 0.443], ["O", "9b", 0.0721, 0.2232, 0.0514], ["O", "9b", 0.0871, 0.5154, 0.428], ["O", "9b", 0.1554, 0.6988, 0.9323], ["O", "9b", 0.1581, 0.715, 0.3274], ["O", "9b", 0.1918, 0.7446, 0.6138]], "relaxed_in": "r²SCAN+U (U = 2.5 eV on Fe)", "starting_structure": "a calculated one from the Materials Project"}, "ground_state": {"method": "r²SCAN+U", "program": "our DFT code", "energy_above_hull_meV_per_atom": 104, "magnetic_order": "ferrimagnetic"}, "notes_on_the_results": {"notes": ["The basins leave out 5% of the cell, where the density is under 0.001 electrons per bohr³."]}, "run_times": {"this_property": ["Our DFT code, r²SCAN+U single point with Bader charges (33 atoms, 98 k-points, spin-polarised): 82 s on 16 vCPUs (Intel Xeon)."]}}